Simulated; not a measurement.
{"formula": "SrLaTa2O3N3", "space_group": "P1", "property": "Bader charges", "method": {"name": "r²SCAN, with Bader's analysis of the density", "program": "our DFT code", "known_error": "In our tests on over 100 crystals, our DFT code's and VASP's mean charges of an element differed by 0.01 e in the median, and by about 0.3 e at most, in perchlorates, where our DFT code's match a calculation with all the electrons."}, "notes": ["A Bader charge is not an oxidation state: in a salt it's usually smaller, and in an alloy it also counts how the atoms share the space.", "Our own script averages the atoms' charges, and gives any maximum of the density on a bond between two like atoms of a non-metal or metalloid to those atoms.", "The values leave out spin–orbit coupling.", "The remaining notes are on the crystal's structure and ground state.", "The gap in r²SCAN is typically 20 to 30% too narrow, by our tests."], "structure": {"cell": {"a": 5.646, "b": 5.652, "c": 8.292, "alpha": 89.95, "beta": 89.92, "gamma": 89.09}, "sites": [["Sr", "1a", 0, 0, 0], ["Sr", "1a", 0.5019, 0.5237, 0.4972], ["La", "1a", 0.505, 0.4974, 0.9989], ["La", "1a", 1.0023, 0.0331, 0.5009], ["Ta", "1a", 0.0063, 0.5191, 0.755], ["Ta", "1a", 0.4925, 0, 0.7563], ["Ta", "1a", 0.505, 0.0224, 0.2557], ["Ta", "1a", 0.9945, 0.5061, 0.2555], ["O", "1a", 0.1999, 0.2154, 0.7583], ["O", "1a", 0.214, 0.2238, 0.2126], ["O", "1a", 0.2932, 0.7127, 0.2142], ["O", "1a", 0.7055, 0.2941, 0.7195], ["O", "1a", 0.786, 0.8013, 0.7069], ["O", "1a", 0.7949, 0.8043, 0.2647], ["N", "1a", 0.0307, 0.4905, 0.4858], ["N", "1a", 0.2871, 0.7149, 0.7561], ["N", "1a", 0.4413, 0.0126, 0.4845], ["N", "1a", 0.53, 0.0046, 0.9855], ["N", "1a", 0.7158, 0.2934, 0.2516], ["N", "1a", 0.9438, 0.5239, 0.985]], "relaxed_in": "r²SCAN", "starting_structure": "a calculated one from the Materials Project"}, "values": {"mean_charges_e": {"Sr": 1.58, "La": 2.06, "Ta": 2.75, "O": -1.37, "N": -1.67}, "mean_basin_volumes_Å3": {"Sr": 15.7, "La": 18.2, "Ta": 9.5, "O": 12.4, "N": 14.0}}, "ground_state": {"method": "r²SCAN", "program": "our DFT code", "energy_above_hull_meV_per_atom": 44, "magnetic_order": "none"}, "run_times": {"this_property": ["Our DFT code, r²SCAN single point with Bader charges (20 atoms, 150 k-points): 26 s on 16 vCPUs (AMD EPYC)."]}}